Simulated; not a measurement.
{"formula": "FeSc4Br5", "space_group": "P4_2/nnm", "property": "relaxed structure and formation energy", "method": {"name": "r²SCAN+rVV10", "program": "dft"}, "notes": ["A learned potential took the relaxation's first steps, and DFT finished it. No distortion of lower symmetry was looked for, except any that an order of spins or orbitals brings, so the crystal may be unstable against one.", "The hull is built from a list of measured and predicted phases of these elements, in the same method. Most of those were relaxed by a learned potential and then loosely by DFT, which in a few left the potential's cell as it was.", "In our tests the cohesive energies of 22 transition metals missed by 0.4 eV per atom on average, and a compound carries its elements' errors in proportion.", "A label such as Sc1 counts that element's sites, in the structure's order.", "Our list of phases has no other structure of this formula, so none was compared.", "Without a U, the gap in r²SCAN+rVV10 of a compound with moments on an open d shell can be several times too narrow.", "r²SCAN+rVV10 can choose the wrong magnetic order, or give one to a crystal that really has none."], "caution": "Some of these results are doubtful; see the notes after them.", "values": {"formation_energy_eV_per_atom": -1.411, "energy_above_hull_meV_per_atom": 0, "cohesive_energy_eV_per_atom": 4.33, "band_gap_eV": 0.6, "gap_is_direct": false, "least_direct_gap_eV": 0.61, "density_g_per_cm3": 4.4, "volume_Å3_per_atom": 23.96, "magnetic_order": "antiferromagnetic", "kind_of_order_is_decided_in_this_method": false, "net_moment_μB_per_formula_unit": 0.0, "dimensions_of_bonding": 3, "is_polar": false, "nearest_neighbours_Å": {"Fe–Sc": 2.43, "Sc–Br": 2.73}, "neighbours": {"Fe": "6 Sc at 2.43 to 2.59 Å and 3 Fe (2 at 3.09 and 1 at 3.10 Å)", "Sc1": "3 Fe (2 at 2.56 and 1 at 2.59 Å), 3 Br (1 at 2.79 and 2 at 2.89 Å) and 6 Sc (2 at 3.38, 2 at 3.39 and 2 at 3.41 Å)", "Sc2 and Sc3": "1 Fe at 2.43 to 2.46 Å, 5 Br at 2.73 to 3.14 Å and 5 Sc at 3.18 to 3.49 Å", "Br1": "4 Sc (2 at 2.85 and 2 at 2.86 Å)", "Br2": "3 Sc (2 at 2.73 and 1 at 3.10 Å, the nearest two 71° apart)", "Br3": "3 Sc (2 at 2.73 and 1 at 2.79 Å)", "Br4": "4 Sc at 2.75 to 3.14 Å"}, "lowest_mixture_of_other_formulas": [{"formula": "FeSc7Br12", "space_group": "R-3", "share_of_atoms": 0.833, "formation_energy_eV_per_atom": -1.642, "structure_is_by_analogy": true}, {"formula": "ScFe2", "space_group": "Fd-3m", "share_of_atoms": 0.087, "formation_energy_eV_per_atom": -0.163, "structure_is_from": "the Materials Project"}, {"formula": "Sc", "share_of_atoms": 0.079}], "energy_above_that_mixture_meV_per_atom": -28}, "structure": {"origin_choice": 2, "cell": {"a": 10.946, "c": 15.996}, "sites": [["Fe", "8m", 0.1499, 0.8501, 0.1818], ["Sc", "8m", 0.1208, 0.8792, 0.341], ["Sc", "8m", 0.1373, 0.8627, 0.0282], ["Sc", "16n", 0.0709, 0.1346, 0.8254], ["Br", "8k", 0.1201, 0.1201, 0], ["Br", "8m", 0.1108, 0.8892, 0.8358], ["Br", "8m", 0.1223, 0.8777, 0.5157], ["Br", "16n", 0.1249, 0.1433, 0.3389]], "relaxed_in": "r²SCAN+rVV10", "before_relaxation": {"source": "a calculated one from the Materials Project", "space_group": "P4_2/nnm", "origin_choice": 2, "cell": {"a": 11.169, "c": 16.229}, "sites": [["Fe", "8m", 0.1506, 0.8494, 0.1821], ["Sc", "8m", 0.1227, 0.8773, 0.3403], ["Sc", "8m", 0.1378, 0.8622, 0.0301], ["Sc", "16n", 0.0671, 0.1357, 0.8248], ["Br", "8k", 0.1175, 0.1175, 0], ["Br", "8m", 0.106, 0.894, 0.8363], ["Br", "8m", 0.1253, 0.8747, 0.515], ["Br", "16n", 0.128, 0.1414, 0.3373]]}}, "notes_on_the_results": {"notes": ["Through its 3 Br, Sc1 shares corners with 8 Sc (Sc–Br–Sc 74 to 177°). Through its 5 Br, Sc2 shares edges with 4 Sc, and corners with 4 Sc (Sc–Br–Sc 70 to 75°). Through its 5 Br, Sc3 shares edges with 4 Sc, and corners with 6 Sc (Sc–Br–Sc 70 to 177°). That count leaves out Fe.", "The formation energy is relative to ferromagnetic bcc Fe, hcp Sc (ferromagnetic in r²SCAN+rVV10, unlike the real metal; the moments lower that metal by about 40 meV per Sc atom) and solid Br₂.", "The relaxed crystal is itself among the listed phases, one from the Materials Project, and the Materials Project or the COD lists a sample in its space group.", "The magnetic order is undecided, since the lowest states are too close to rank with confidence.", "The band gap is indirect, from Γ to Z. At their nearest, the two edges' k-points lie 0.20 Å⁻¹ apart. The least direct gap lies at Z."], "on_the_method": {"known_error": "On compounds with a large volume per atom in our tests, it missed measured formation enthalpies by 0.06 eV per atom and volumes by 1.7% on average. Its competing phases and elements may have used any of our builds. Put on one zero, their energies agreed within 0.13 meV per atom in nine of ten, but about one magnetic run in fifty ended in another state."}}, "run_times": {"relaxation_and_ground_state": ["The learned potential PET-OMat, first guess at the structure, which DFT may not use (80 atoms): 9 s on 4 vCPUs (AMD EPYC).", "r²SCAN+rVV10 single point, 27 runs: from 28 s (80 atoms, 18 k-points, light settings) to 7.3 min (80 atoms, 18 k-points, spin-polarised, light settings) on 16 vCPUs, summing to 69 min.", "r²SCAN+rVV10 relaxation, 4 runs (80 atoms): from 83 s (18 k-points, 5 steps) to 6.5 min (8 k-points, spin-polarised, 9 steps) on 16 vCPUs (Intel Xeon), summing to 15 min.", "r²SCAN+rVV10 single point, 8 runs (80 atoms, 18 k-points, spin-polarised, light settings): 25 to 65 min each on 16 vCPUs, summing to 4.9 h.", "r²SCAN+rVV10 single point, 3 runs (80 atoms, 18 k-points, spin-polarised, light settings): 27 to 44 min each on 32 vCPUs (Intel Xeon), summing to 1.8 h.", "r²SCAN+rVV10 single point, with its SCF unconverged, 3 runs (80 atoms, 18 k-points, spin-polarised, light settings): 41 to 64 min each on 16 vCPUs (Intel Xeon), summing to 2.5 h.", "r²SCAN+rVV10 single point with band energies, 2 runs (80 atoms, 36 k-points, spin-polarised): 5.2 min (bands at 6 k-points) and 9.3 min (bands at 15 k-points) on 16 vCPUs (Intel Xeon).", "Together these used 205 vCPU-hours."]}}